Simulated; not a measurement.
{"formula": "Nb5Ir", "space_group": "Cmmm", "property": "Mössbauer parameters", "of": {"nucleus": "193Ir"}, "method": {"name": "r²SCAN", "program": "dft", "known_error": "These runs use's own PAW data, which differ from the ground state's."}, "notes": ["Spin–orbit coupling is left out, which can move the gradients at and beside Ir. In our tests it moved some heavy elements' by next to nothing, and Bi's in Bi₂Se₃ by over half."], "values": {"sites": {"Ir": {"isomer_shift_mm_per_s": 1.5, "quadrupole_splitting_mm_per_s": 1.42, "Vzz_1e21_V_per_m2": 8.49, "asymmetry": 0.73, "Vzz_axis": "along b"}}}, "structure": {"cell": {"a": 4.569, "b": 9.817, "c": 4.599}, "sites": [["Nb", "2a", 0, 0, 0], ["Nb", "4i", 0, 0.3351, 0], ["Nb", "4j", 0, 0.1638, 0.5], ["Ir", "2c", 0.5, 0, 0.5]], "relaxed_in": "r²SCAN", "starting_structure": "a calculated one from the Alexandria database"}, "ground_state": {"method": "r²SCAN", "program": "dft", "energy_above_hull_meV_per_atom": 27, "magnetic_order": "none"}, "notes_on_the_results": {"notes": ["The parameters are for atoms at rest. Velocities are for the γ ray of 73 keV. The splitting has the sign of eQVzz, for the ground level's tabulated quadrupole moment Q of +751 mb (Stone, IAEA, INDC(NDS)-0833, 2021).", "By Löwdin's projections in the DFT code, Ir's d orbitals hold 7.77 electrons, and dxy + dx²−y² − (dxz + dyz)/2 − dz² is +0.06, with z along the axis of Vzz. These counts move charge from anions to cations, so they compare only between sites with like neighbours, and to about 0.03 electron. A positive imbalance makes Vzz more positive, but uneven p orbitals, which aren't counted, often outweigh it.", "The isomer shift is against Ir metal, from the density at the nucleus by a straight line that is fitted to the measured shifts of 7 sites. So few sites make the known error itself unsure, and five of them are complex ions, which we calculated in salts of our own choice."]}, "run_times": {"this_property": ["r²SCAN single point with electric field gradients (6 atoms, 3,888 k-points): 72 s on 4 vCPUs (Intel Xeon).", "r²SCAN single point with electric field gradients on a coarser k-mesh as a check (6 atoms, 1,890 k-points): 38 s on 4 vCPUs (Intel Xeon).", "r²SCAN single point (6 atoms, 900 k-points): 19 s on 4 vCPUs (AMD EPYC).", "Together these used 8.6 vCPU-minutes."]}}